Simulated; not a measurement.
{"formula": "Mg2ZnWN4", "space_group": "I-42m", "property": "refractive index and optical absorption", "method": {"name": "r²SCAN by independent particles, moved to HSE06's gap, without excitons, local fields, phonons or spin–orbit coupling", "program": "dft", "known_error": "In our tests on 54 crystals with direct gaps over 1.2 eV, it missed the refractive index measured below the gap by 3% on average, while Abbe numbers were about a quarter too high, and absorption near the edge was often only half the measured."}, "notes": ["If p, d or f levels of W form a band edge, spin–orbit coupling mixes them, which can brighten a weak or forbidden transition, though not one that parity forbids, and can shrink the spread between polarisations.", "The onsets share the error of HSE06's gap. In our tests on 150 semiconductors to which it gave 1 to 4 eV, HSE06 missed the measured gap by 0.3 eV on average, and was up to about 1 eV too narrow in ionic ones.", "Coordinates of k are in the reciprocal axes of the conventional cell.", "The remaining notes are on the crystal's structure and ground state.", "The gap in r²SCAN is typically 20 to 30% too narrow, by our tests."], "caution": "Some of these results are doubtful; see the notes after them.", "structure": {"cell": {"a": 4.647, "c": 9.357}, "sites": [["Mg", "4d", 0, 0.5, 0.25], ["Zn", "2a", 0, 0, 0], ["W", "2b", 0, 0, 0.5], ["N", "8i", 0.2319, 0.2319, 0.3842]], "relaxed_in": "r²SCAN", "starting_structure": "a calculated one from the Alexandria database"}, "values": {"refractive_index_at_long_wavelengths": 2.3, "electronic_permittivity": 5.27, "refractive_index_at_589_nm": 2.38, "refractive_index_at_589_nm_by_polarisation": {"across c": 2.42, "along c": 2.3}, "birefringence_at_long_wavelengths": 0.103, "birefringence_at_589_nm": 0.124, "abbe_number": 21, "onset_of_direct_absorption_at_1_per_μm_eV": 4.05, "onset_above_band_gap_eV": 0.84, "onset_of_direct_absorption_at_10_per_μm_eV": 4.44, "direct_absorption_at_589_nm_per_μm": 0, "efficiency_of_an_ideal_solar_cell_0.5_μm_thick_by_direct_absorption_percent": 0.1}, "ground_state": {"method": "r²SCAN", "program": "dft", "energy_above_hull_meV_per_atom": 32, "magnetic_order": "none"}, "notes_on_the_results": {"notes": ["Every transition is moved up by 0.82 eV, which makes the least direct gap 3.72 eV, as in HSE06. The band gap in HSE06 is 3.21 eV, and without phonons nothing is absorbed between the two.", "The transition across r²SCAN's least direct gap, at the zone-boundary point k = (0, 0, 1), is weak: its Kane energy 2|p|²/m is 0.36 eV, as a mean over polarisations (0.54 across c and 0.00 along c). That is summed over the 2 transitions within about 0.03 eV of the lowest. The first transition at that point whose mean Kane energy is 1 eV or more lies 0.62 eV higher.", "Direct absorption that is under 1 per μm, but can still matter in a thick piece, begins at the least direct gap of 3.72 eV.", "Some polarisation reaches 1 per μm at 3.99 eV, and at 4.34 eV all of them do, a spread of 0.34 eV. By axis, it is first reached at 3.99 eV across c and 4.34 eV along c.", "Up to 11 eV, the mean ε₂, smoothed, has peaks of 7.7 at 5.6 eV and 9.5 at 7.7 eV.", "Spin–orbit coupling, which is left out, narrows the least direct gap by 0.10 eV, and may move the onsets by as much."]}, "run_times": {"this_property": ["HSE06 single point with band energies (8 atoms, 5×5×5 k-mesh, bands at 5 k-points): 18 s on 16 vCPUs (AMD EPYC).", "r²SCAN single point with independent-particle optics, 2 runs (8 atoms, 144 k-points): 9 s (1 k-point for the optics, 18 empty bands) and 77 s (29 empty bands) on 4 vCPUs (AMD EPYC).", "Together these used 11 vCPU-minutes."]}}